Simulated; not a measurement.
{"step": "Al(C2H5)3Cl* + ZrCpCl2* → Zr(C2H5)CpCl2* + Al(C2H5)2Cl*", "abbreviations": {"Cp": "cyclopentadienyl, C5H5"}, "face": "D0₂₃-ZrAl₃(110)", "about": "Part of a network of reactions for the thermal atomic layer deposition of ZrAl3 on itself. The slab was cut from the crystal at rev-vdW-DF2's lattice (a = 4.007, c = 17.296 Å), and is 8.6 Å thick, with its lowest 57% of atoms held and Al outermost. In rev-vdW-DF2 it had the lowest surface energy of 26 endings of 5 low-index faces that aren't polar, each in its smallest cell, at chemical potentials midway between those of the film's equilibria with its two neighbouring solids. In rev-vdW-DF2's tests of this slab with Cl, CO and an adatom, a finer k-mesh than the energies' moved an energy of adsorption by up to 0.03 eV (1.9%), a wider cell (where the site was the same) by 0.01 eV (0.7%), and more held layers by 0.05 eV (3.6%), where the percentages are of those energies' mean size. The film is taken to be this form of the crystal, though it may grow in another, or be amorphous.", "method": "Plane-wave PAW DFT in our DFT code. rev-vdW-DF2 made the structures and vibrations, from starts that learned potentials proposed, and r²SCAN+rVV10, optB88-vdW and RPBE are single points on those structures. optB88-vdW is close kin to rev-vdW-DF2, so their agreement shows little, and RPBE has no dispersion, so it binds large fragments too weakly. A star marks what is adsorbed. Each fragment is alone in its cell on a clean face, where a film that grows is crowded and rough. Energies are electronic, with no zero-point energy unless they say so. The slab is Al110Zr30, with its lowest 80 atoms held, in a cell of 2.45 nm² by 27.5 Å, with a dipole correction. Its k-mesh is 2×2 shifted for structures and 2×2 shifted for energies, which are extrapolated from a Gaussian smearing of 0.2 eV. Each energy had a search for lower electronic states. rev-vdW-DF2's also tested for a magnet, and the other methods have spin only where it found one. Wavenumbers are with the slab held still, so by the reduced mass the stretch of a bond to one of its atoms is too low, by up to about half where that atom is much the lighter. Reactants and products are each at their lowest found, and apart, from runs that aren't among those timed here. Atoms count as bonded within 1.22 times the sum of their covalent radii plus 0.1 Å, and hollows of different stacking aren't told apart.", "search": "The learned potential PET-MAD began 36 scans and 80 guesses with the bonds half made, and refined the lowest, which it also tried at 24 other places. Another learned potential climbed from 32 copies of the lowest tops. DFT tried 2 of the lowest paths, and a lower one may exist. Moves between sites and conformers are taken to be faster than the step. One calculator jumped between all these structures, which is the likely cause of any warning on its trajectory's energy.", "known_errors": ["Against 15 barriers of small molecules on Ru, Rh, Ir and NiAl, derived from measurements (three are those of functionals that match molecular beams, one of them RPBE), the mean absolute error was 0.41 eV (46% of the mean size) in rev-vdW-DF2, 0.50 (55%) in r²SCAN+rVV10, 0.35 (39%) in optB88-vdW and 0.16 (18%) in RPBE. On average rev-vdW-DF2 put the 7 from the gas 0.56 eV (77%) too low, the 5 splittings on the surface 0.29 eV (31%) too low and the 3 recombinations 0.28 eV (22%) too high. In rev-vdW-DF2, 29 differences between them of over 0.2 eV (0.87 on average) were 58% off, and 86% had the right sign. So rev-vdW-DF2 missed our pass mark (0.2 eV and 25%, with differences under 50% off and 85% right in sign). RPBE met it. Trends between faces are barely tested. No measured case had a halogen, a precursor or a large ligand, or was on Mo or a silicide.", "In all 26 whole reactions that were checked against tabulated enthalpies (of metal halides, carbonyls and RuO₄), all four methods put the way from the gaseous precursor to the film too far uphill, by a mean 1.6 to 1.9 eV a molecule (47% to 57% of the mean size). Their spread doesn't show this error, and how it's shared among the steps is unknown.", "A random 162 steps were searched again on PET-MAD alone, about three times as hard and from another seed. In rev-vdW-DF2 its top was over 0.1 eV lower (about 14% of a typical barrier) in 24, and that much higher in 11. Only 10 of the lower ones were converged saddles that lead to the products, and those were at most 0.5 eV lower.", "As a test of the program alone, VASP made r²SCAN+rVV10 single points on the same structures for 1099 steps of smaller fragments without spin. Its barriers differed from our DFT code's by a mean 0.004 eV (0.6% of their mean size), and by at most 0.03."], "outcome": "The top is a saddle that was converged on DFT's forces, with a negative curvature along its mode. DFT relaxations from its two sides gave the structures before and after it. Those could stop at 0.05 eV/Å, so either may be a shelf and no true minimum.", "top_above_the_reactants_eV": {"rev-vdW-DF2": 1.32, "r²SCAN+rVV10": 1.39, "optB88-vdW": 1.28, "RPBE": 1.89, "range": "0.61 eV, 41% of their mean size (0.11 eV without RPBE)"}, "reaction_energy_eV": {"rev-vdW-DF2": -0.12, "r²SCAN+rVV10": -0.19, "optB88-vdW": 0.01, "RPBE": 0.46, "range": "0.65 eV, 333% of their mean size (0.20 eV without RPBE)", "signs": "differ, but only by RPBE's"}, "rates": {"about": "By transition-state theory, at kT/h over the highest in free energy of the top and the two sides, with no tunnelling, diffusion or count of equivalent paths. Where two fragments meet, a constant is per site, and is to be multiplied by both coverages. The adsorbate's atoms vibrate harmonically on a rigid slab, with imaginary modes and those under 50 cm⁻¹ raised to that, which understates the entropy of what is loosely bound.", "°C": [200, 300, 400], "forward": {"rev-vdW-DF2_zero_point_change_to_the_top_eV": 0.03, "rev-vdW-DF2_prefactor_over_the_top_at_300_°C_per_s": "2.5e+11", "log10_rate_constant_per_s": {"rev-vdW-DF2": [-3.0, -0.5, 1.3], "r²SCAN+rVV10": [-3.7, -1.1, 0.8], "optB88-vdW": [-2.6, -0.1, 1.6], "RPBE": [-9.0, -5.5, -3.0], "range": [6.4, 5.4, 4.6], "range_without_RPBE": [1.1, 1.0, 0.8]}}, "backward": {"rev-vdW-DF2_zero_point_change_to_the_top_eV": 0.03, "rev-vdW-DF2_prefactor_over_the_top_at_300_°C_per_s": "2.3e+12", "log10_rate_constant_per_s": {"rev-vdW-DF2": [-3.3, -0.5, 1.4], "r²SCAN+rVV10": [-4.8, -1.8, 0.3], "optB88-vdW": [-1.5, 0.9, 2.6], "RPBE": [-3.1, -0.4, 1.4], "range": [3.3, 2.7, 2.3], "range_without_RPBE": [3.3, 2.7, 2.3]}}}, "in_rev-vdW-DF2": {"apart": {"Al(C2H5)3Cl*": "C to 1 Al; Cl to 1 Al", "ZrCpCl2*": "Zr to 5 Al; Cl to 1 Al (×2)", "Al(C2H5)2Cl*": "Al to 4 Al and 1 Zr; C to 1 Al; Cl to 1 Al", "Zr(C2H5)CpCl2*": "Zr to 4 Al and 1 Zr; C to 1 Al; Cl to 1 Al (×2)"}, "along_the_path": {"before": {"eV_against_the_top_on_the_structures_mesh": -1.15, "parting_Al1–C9_Å": 2.01, "forming_C9–Zr24_Å": 7.32, "bonded": "Cl to 2 Al; Zr to 4 Al and 1 Zr; Cl to 1 Al (×2)"}, "top": {"eV_against_the_top_on_the_structures_mesh": 0.0, "parting_Al1–C9_Å": 2.56, "forming_C9–Zr24_Å": 2.49, "bonded": "Cl to 1 Al (×3); Zr to 2 Al and 1 Zr"}, "after": {"eV_against_the_top_on_the_structures_mesh": -1.07, "parting_Al1–C9_Å": 4.5, "forming_C9–Zr24_Å": 2.28, "bonded": "Al to 3 Al and 1 Zr; C to 1 Al; Cl to 1 Al (×3); Zr to 2 Al and 1 Zr"}}, "at_the_top": {"bonds_to_the_slab_Å": {"Cl23–Al(s)": [2.35], "Zr24–Al(s)": [3.17, 3.2], "Zr24–Zr(s)": [3.38], "Cl35–Al(s)": [2.32], "Cl36–Al(s)": [2.33]}, "own_bonds_Å": {"Al1–C2": 1.98, "C2–C5": 1.54, "C9–C12": 1.53, "Al1–C16": 1.99, "C16–C19": 1.53, "Al1–Cl23": 2.43, "C9–Zr24": 2.49, "Zr24–C25": 2.62, "Zr24–C27": 2.56, "C25–C27": 1.42, "Zr24–C29": 2.52, "C27–C29": 1.43, "Zr24–C31": 2.53, "C29–C31": 1.41, "Zr24–C33": 2.57, "C25–C33": 1.41, "C31–C33": 1.42, "Zr24–Cl35": 2.67, "Zr24–Cl36": 2.63}, "bader_charge_e": -1.14, "bader_charges_e": {"Al1": 2.13, "C2": -0.65, "C5": 0.03, "C9": -0.48, "C12": 0.01, "C16": -0.64, "C19": 0.03, "Cl23": -0.89, "Zr24": 1.69, "C25": -0.14, "C27": -0.16, "C29": -0.14, "C31": -0.14, "C33": -0.16, "Cl35": -0.79, "Cl36": -0.8}, "work_function_eV": {"clean": 4.21, "with_it": 3.95}, "d_band_centre_of_the_bonded_atoms_when_clean_eV": 1.24, "largest_move_of_a_slab_atom_Å": 0.15, "wavenumbers_cm-1": "54i 33 37 42 49 55 62 66 80 83 90 97 105 121 126 128 135 145 152 158 182 190 197 206 224 230 233 233 251 260 262 269 275 293 303 330 363 512 591 591 592 630 634 690 789 794 797 805 827 829 882 885 892 908 924 939 948 961 986 996 1002 1011 1029 1049 1055 1126 1153 1177 1181 1217 1226 1243 1349 1353 1358 1360 1363 1368 1389 1392 1418 1431 1433 1437 1444 1446 1452 1454 2861 2878 2895 2898 2904 2918 2952 2962 2963 2966 2966 2975 2986 2995 3025 3099 3124 3129 3146 3159", "structure_Å": "Al1 0.00 0.00 3.42; C2 -1.36 -1.17 4.26; H3 -0.81 -1.71 5.06; H4 -2.11 -0.54 4.78; C5 -2.07 -2.19 3.36; H6 -1.36 -2.86 2.85; H7 -2.77 -2.83 3.94; H8 -2.67 -1.70 2.58; C9 -1.52 2.00 2.89; H10 -1.80 1.00 2.49; H11 -0.61 2.40 2.42; C12 -1.56 2.16 4.42; H13 -0.83 1.57 5.00; H14 -2.54 1.88 4.82; H15 -1.35 3.20 4.68; C16 1.58 0.97 4.12; H17 1.27 1.77 4.82; H18 2.10 0.21 4.73; C19 2.59 1.55 3.11; H20 2.14 2.38 2.53; H21 2.92 0.79 2.39; H22 3.49 1.95 3.60; Cl23 1.30 -1.79 2.42; Zr24 -3.43 3.28 1.95; C25 -5.54 4.73 2.48; H26 -6.18 5.10 1.68; C27 -4.42 5.38 3.03; H28 -4.03 6.36 2.73; C29 -3.90 4.56 4.07; H30 -3.04 4.80 4.70; C31 -4.69 3.40 4.14; H32 -4.56 2.57 4.84; C33 -5.70 3.49 3.15; H34 -6.48 2.76 2.96; Cl35 -4.28 0.78 2.35; Cl36 -1.42 4.96 2.10; Al(s) 1.05 -2.07 0.10; Zr(s) -3.90 3.33 -1.40; Al(s) -3.87 0.76 0.07; Al(s) -1.44 4.56 -0.20"}}, "notes": ["Whatever has over nine atoms other than H is in a wider cell than the rest. Each energy is taken against its own cell's clean slab.", "Past the top further bonds part, to give Zr(C2H5)CpCl2* + Al(C2H5)Cl* + C2H5*, so the path doesn't end at the equation's products, and any backward rate follows only from detailed balance."], "doubts": ["Some of these results are doubtful; see the notes after them."], "notes_on_the_results": {"doubts": ["Zr(C2H5)CpCl2* is 0.16 eV higher in rev-vdW-DF2 in the lowest pose found with no bond past the usual limit."]}, "run_times": ["a search for a fragment's poses with the learned potential PET-MAD (163 atoms): 1,689 s on 16 vCPUs (Intel Xeon).", "a search for a step's saddles with the learned potential PET-MAD (176 atoms): 8,438 s on 16 vCPUs (AMD EPYC).", "rev-vdW-DF2 search for a saddle and its ends in our DFT code, with the learned potential PET-MAD choosing the steps (176 atoms): 2,452 s on 16 vCPUs (AMD EPYC).", "rev-vdW-DF2 relaxation of a slab in our DFT code (140 atoms): 65 s on 16 vCPUs (AMD EPYC).", "rev-vdW-DF2 single point on a slab in our DFT code, with a search for lower electronic states, 3 runs (140 to 176 atoms): 54 to 387 s each on 16 vCPUs (AMD EPYC).", "r²SCAN+rVV10 single point on a slab in our DFT code, with a search for lower electronic states, 2 runs (140 to 176 atoms): 166 to 318 s each on 16 vCPUs (AMD EPYC, Intel Xeon).", "optB88-vdW single point on a slab in our DFT code, with a search for lower electronic states, 2 runs (140 to 176 atoms): 87 to 244 s each on 16 vCPUs (Intel Xeon).", "RPBE single point on a slab in our DFT code, with a search for lower electronic states, 2 runs (140 to 176 atoms): 33 to 47 s each on 16 vCPUs (AMD EPYC).", "searches for saddles and their ends with a learned potential, and not DFT (176 atoms): 48 s on one shared H100.", "rev-vdW-DF2 force constants of an adsorbate by finite differences in our DFT code, 6 runs (176 atoms): 1,131 to 1,893 s each on 16 vCPUs (AMD EPYC, Intel Xeon)."]}